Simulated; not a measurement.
{"material": "amorphous Zr₀.₇Nb₀.₃O₁.₃₁N₀.₅₆ on GaN", "family": "amorphous insulators on GaN and silicon carbide", "design": {"channel": "GaN", "host": "Zr", "guest": "Nb", "share": 0.3, "nitrogen": 0.3}, "what": "one periodic stack of amorphous Zr₀.₇Nb₀.₃O₁.₃₁N₀.₅₆ and GaN(0001), with two interfaces", "formula": "Ga120Nb11Zr26H18N143O54", "method": "Quenched from the melt with the learned potential PET-MAD, and partly relaxed in r²SCAN with the channel's inner planes held. The barriers use this stack's line-up, HSE06 edges for the channel, and dielectric-dependent PBE0 edges for the vibrating glass. The channel is two mirrored halves, whose backs are capped with hydrogen and face each other across a gap.", "check_against_measurements": {"summary": "Barriers for holes were compared with 18 photoemission values from three groups, mostly of simple oxides on GaN. A change of insulator within one group's values was 0.63 eV off, against 1.03 eV for predicting no change, but among the metal oxides alone it was hardly better than predicting no change. Barriers for electrons failed the same check (1.6 eV off, no better than no change), and oxynitrides, the interface's own dipole and the other properties are unchecked.", "properties": {"barrier for holes": {"bar": "missed, with an error in a change of 0.63 eV, where 0.5 was allowed and predicting no change gives 1.03", "least_change_taken_as_resolved": "0.65 eV"}}, "failed": {"barrier for electrons": "an error in a change of 1.63 eV, against a bar of 0.50 and 1.60 for predicting no change"}}, "known_limit": "Against 12 measured cases on GaN and SiC, ten of this method's conduction edges were within about 0.8 eV, as often high as low. MgO's was about 3 eV too low, and that of an oxide of Al and Ti 1.5 eV too high. So a change in the barrier for electrons between insulators was no better than predicting none.", "caveats": ["By our own rule, a cell is partly crystallised if its cations' strongest Bragg peak is over half a perfect crystal's. Glassy ones have 0.15 to 0.4 of it, and some lie between.", "The hybrid's gaps of these glasses can miss those of real films by about 2 eV either way. Silica's is 9.9 eV against a measured 8.9 (Afanas'ev and Stesmans, 2000), and MgO's barriers on GaN are 2.3 eV for holes and 0.1 for electrons, against a measured 1.2 and 2.8 (Supardan and colleagues, 2019)."], "against_photoemission": "This very pair wasn't compared. In the check's ZrO₂ on GaN, the insulator's conduction edge over the channel's valence edge is 0.32 eV below one group's measured value, and the barrier for holes is 0.75 eV above one group's measured value. Nitrogen moves the valence edge, and this design may miss by another amount.", "quench_ps": 13.8, "partly_crystallised": false, "strongest_bragg_peak_of_the_cations": 0.221, "barriers_ev": {"electrons": 0.074, "holes": 0.189}, "r2scan_gap_at_one_k_point_ev": 2.396, "largest_force_left_ev_angstrom": 0.129, "structure_from_learned_potential": {"lattice_angstrom": [[9.567, 5.524, 0.0], [-9.567, 5.524, 0.0], [0.0, 0.0, 44.591]], "sites_fractional": [["Ga", 0.9988, 0.5021, 0.6285], ["Ga", 0.1709, 0.8376, 0.63], ["Ga", 0.9988, 0.0051, 0.6292], ["Ga", 0.1617, 0.3366, 0.6299], ["Ga", 0.3305, 0.6698, 0.6306], ["Ga", 0.3347, 0.1711, 0.6301], ["Ga", 0.4989, 0.5023, 0.6298], ["Ga", 0.6637, 0.8301, 0.625], ["Ga", 0.504, 0.0021, 0.6285], ["Ga", 0.6646, 0.3362, 0.6308], ["Ga", 0.8375, 0.6703, 0.6306], ["Ga", 0.8305, 0.1671, 0.6279], ["N", 0.1654, 0.6698, 0.6147], ["N", 0.3366, 0.0056, 0.6155], ["N", 0.1681, 0.1716, 0.6156], ["N", 0.3314, 0.5027, 0.6161], ["N", 0.4959, 0.8315, 0.6137], ["N", 0.4988, 0.3366, 0.6152], ["N", 0.6677, 0.6635, 0.6146], ["N", 0.832, 0.9998, 0.6136], ["N", 0.6663, 0.1713, 0.6145], ["N", 0.8315, 0.5019, 0.6152], ["N", 0.0032, 0.8385, 0.6154], ["N", 0.9974, 0.3345, 0.6143], ["Ga", 0.1667, 0.6673, 0.5711], ["Ga", 0.3336, 0.0009, 0.5714], ["Ga", 0.1673, 0.1675, 0.5714], ["Ga", 0.3332, 0.5007, 0.5717], ["Ga", 0.4984, 0.8327, 0.5704], ["Ga", 0.5001, 0.3337, 0.5714], ["Ga", 0.6671, 0.6652, 0.5708], ["Ga", 0.8339, 0.0004, 0.5702], ["Ga", 0.6667, 0.1677, 0.571], ["Ga", 0.8328, 0.5001, 0.5714], ["Ga", 0.0004, 0.8337, 0.5715], ["Ga", 0.9999, 0.3336, 0.5708], ["N", 0.0, 0.5, 0.5566], ["N", 0.1667, 0.8333, 0.5566], ["N", 0.0, 0.0, 0.5566], ["N", 0.1667, 0.3333, 0.5566], ["N", 0.3333, 0.6667, 0.5566], ["N", 0.3333, 0.1667, 0.5566], ["N", 0.5, 0.5, 0.5566], ["N", 0.6667, 0.8333, 0.5566], ["N", 0.5, 0.0, 0.5566], ["N", 0.6667, 0.3333, 0.5566], ["N", 0.8333, 0.6667, 0.5566], ["N", 0.8333, 0.1667, 0.5566], ["Ga", 0.0, 0.5, 0.5127], ["Ga", 0.1667, 0.8333, 0.5127], ["Ga", 0.0, 0.0, 0.5127], ["Ga", 0.1667, 0.3333, 0.5127], ["Ga", 0.3333, 0.6667, 0.5127], ["Ga", 0.3333, 0.1667, 0.5127], ["Ga", 0.5, 0.5, 0.5127], ["Ga", 0.6667, 0.8333, 0.5127], ["Ga", 0.5, 0.0, 0.5127], ["Ga", 0.6667, 0.3333, 0.5127], ["Ga", 0.8333, 0.6667, 0.5127], ["Ga", 0.8333, 0.1667, 0.5127], ["N", 0.1667, 0.6667, 0.4984], ["N", 0.3333, 1.0, 0.4984], ["N", 0.1667, 0.1667, 0.4984], ["N", 0.3333, 0.5, 0.4984], ["N", 0.5, 0.8333, 0.4984], ["N", 0.5, 0.3333, 0.4984], ["N", 0.6667, 0.6667, 0.4984], ["N", 0.8333, 1.0, 0.4984], ["N", 0.6667, 0.1667, 0.4984], ["N", 0.8333, 0.5, 0.4984], ["N", 0.0, 0.8333, 0.4984], ["N", 1.0, 0.3333, 0.4984], ["Ga", 0.1667, 0.6667, 0.4545], ["Ga", 0.3333, 1.0, 0.4545], ["Ga", 0.1667, 0.1667, 0.4545], ["Ga", 0.3333, 0.5, 0.4545], ["Ga", 0.5, 0.8333, 0.4545], ["Ga", 0.5, 0.3333, 0.4545], ["Ga", 0.6667, 0.6667, 0.4545], ["Ga", 0.8333, 1.0, 0.4545], ["Ga", 0.6667, 0.1667, 0.4545], ["Ga", 0.8333, 0.5, 0.4545], ["Ga", 0.0, 0.8333, 0.4545], ["Ga", 1.0, 0.3333, 0.4545], ["N", 0.0, 0.5, 0.4401], ["N", 0.1667, 0.8333, 0.4401], ["N", 0.0, 0.0, 0.4401], ["N", 0.1667, 0.3333, 0.4401], ["N", 0.3333, 0.6667, 0.4401], ["N", 0.3333, 0.1667, 0.4401], ["N", 0.5, 0.5, 0.4401], ["N", 0.6667, 0.8333, 0.4401], ["N", 0.5, 0.0, 0.4401], ["N", 0.6667, 0.3333, 0.4401], ["N", 0.8333, 0.6667, 0.4401], ["N", 0.8333, 0.1667, 0.4401], ["Ga", 0.0, 0.5, 0.3962], ["Ga", 0.1667, 0.8333, 0.3962], ["Ga", 0.0, 0.0, 0.3962], ["Ga", 0.1667, 0.3333, 0.3962], ["Ga", 0.3333, 0.6667, 0.3962], ["Ga", 0.3333, 0.1667, 0.3962], ["Ga", 0.5, 0.5, 0.3962], ["Ga", 0.6667, 0.8333, 0.3962], ["Ga", 0.5, 0.0, 0.3962], ["Ga", 0.6667, 0.3333, 0.3962], ["Ga", 0.8333, 0.6667, 0.3962], ["Ga", 0.8333, 0.1667, 0.3962], ["N", 0.1667, 0.6667, 0.3819], ["N", 0.3333, 1.0, 0.3819], ["N", 0.1667, 0.1667, 0.3819], ["N", 0.3333, 0.5, 0.3819], ["N", 0.5, 0.8333, 0.3819], ["N", 0.5, 0.3333, 0.3819], ["N", 0.6667, 0.6667, 0.3819], ["N", 0.8333, 1.0, 0.3819], ["N", 0.6667, 0.1667, 0.3819], ["N", 0.8333, 0.5, 0.3819], ["N", 0.0, 0.8333, 0.3819], ["N", 1.0, 0.3333, 0.3819], ["H", 0.3333, 1.0, 0.359], ["H", 0.1667, 0.1667, 0.359], ["H", 0.3333, 0.5, 0.359], ["H", 0.5, 0.8333, 0.359], ["H", 0.6667, 0.6667, 0.359], ["H", 0.6667, 0.1667, 0.359], ["H", 0.8333, 0.5, 0.359], ["H", 0.0, 0.8333, 0.359], ["H", 1.0, 0.3333, 0.359], ["Ga", 0.0018, 0.4983, 0.9999], ["Ga", 0.1673, 0.8295, 0.999], ["Ga", 0.0045, 0.9976, 0.0002], ["Ga", 0.168, 0.3278, 0.0006], ["Ga", 0.3355, 0.6655, 0.0009], ["Ga", 0.3366, 0.1634, 0.9987], ["Ga", 0.5022, 0.4946, 0.0041], ["Ga", 0.6707, 0.8302, 0.0006], ["Ga", 0.5054, 0.9998, 0.9986], ["Ga", 0.6698, 0.3306, 0.9978], ["Ga", 0.8396, 0.664, 0.0022], ["Ga", 0.8369, 0.1607, 0.9988], ["N", 0.1678, 0.6647, 0.014], ["N", 0.3361, 0.9946, 0.0134], ["N", 0.1716, 0.164, 0.015], ["N", 0.3343, 0.497, 0.0151], ["N", 0.5044, 0.8326, 0.0137], ["N", 0.5029, 0.3274, 0.0145], ["N", 0.6707, 0.6649, 0.0149], ["N", 0.8364, 0.9957, 0.0144], ["N", 0.6713, 0.1644, 0.0138], ["N", 0.8341, 0.4952, 0.0148], ["N", 0.0038, 0.8319, 0.0149], ["N", 0.0014, 0.3308, 0.0139], ["Ga", 0.1664, 0.6666, 0.058], ["Ga", 0.3338, 0.9991, 0.0575], ["Ga", 0.1678, 0.1664, 0.0582], ["Ga", 0.3326, 0.4994, 0.0587], ["Ga", 0.5008, 0.834, 0.0579], ["Ga", 0.5004, 0.3311, 0.0582], ["Ga", 0.6677, 0.6673, 0.0588], ["Ga", 0.8341, 0.0001, 0.0582], ["Ga", 0.6674, 0.1665, 0.0575], ["Ga", 0.8329, 0.4984, 0.0583], ["Ga", 0.0011, 0.8338, 0.0584], ["Ga", 0.9998, 0.3329, 0.0579], ["N", 0.0, 0.5, 0.0726], ["N", 0.1667, 0.8333, 0.0726], ["N", 0.0, 0.0, 0.0726], ["N", 0.1667, 0.3333, 0.0726], ["N", 0.3333, 0.6667, 0.0726], ["N", 0.3333, 0.1667, 0.0726], ["N", 0.5, 0.5, 0.0726], ["N", 0.6667, 0.8333, 0.0726], ["N", 0.5, 0.0, 0.0726], ["N", 0.6667, 0.3333, 0.0726], ["N", 0.8333, 0.6667, 0.0726], ["N", 0.8333, 0.1667, 0.0726], ["Ga", 0.0, 0.5, 0.1165], ["Ga", 0.1667, 0.8333, 0.1165], ["Ga", 0.0, 0.0, 0.1165], ["Ga", 0.1667, 0.3333, 0.1165], ["Ga", 0.3333, 0.6667, 0.1165], ["Ga", 0.3333, 0.1667, 0.1165], ["Ga", 0.5, 0.5, 0.1165], ["Ga", 0.6667, 0.8333, 0.1165], ["Ga", 0.5, 0.0, 0.1165], ["Ga", 0.6667, 0.3333, 0.1165], ["Ga", 0.8333, 0.6667, 0.1165], ["Ga", 0.8333, 0.1667, 0.1165], ["N", 0.1667, 0.6667, 0.1308], ["N", 0.3333, 1.0, 0.1308], ["N", 0.1667, 0.1667, 0.1308], ["N", 0.3333, 0.5, 0.1308], ["N", 0.5, 0.8333, 0.1308], ["N", 0.5, 0.3333, 0.1308], ["N", 0.6667, 0.6667, 0.1308], ["N", 0.8333, 1.0, 0.1308], ["N", 0.6667, 0.1667, 0.1308], ["N", 0.8333, 0.5, 0.1308], ["N", 0.0, 0.8333, 0.1308], ["N", 1.0, 0.3333, 0.1308], ["Ga", 0.1667, 0.6667, 0.1747], ["Ga", 0.3333, 1.0, 0.1747], ["Ga", 0.1667, 0.1667, 0.1747], ["Ga", 0.3333, 0.5, 0.1747], ["Ga", 0.5, 0.8333, 0.1747], ["Ga", 0.5, 0.3333, 0.1747], ["Ga", 0.6667, 0.6667, 0.1747], ["Ga", 0.8333, 1.0, 0.1747], ["Ga", 0.6667, 0.1667, 0.1747], ["Ga", 0.8333, 0.5, 0.1747], ["Ga", 0.0, 0.8333, 0.1747], ["Ga", 1.0, 0.3333, 0.1747], ["N", 0.0, 0.5, 0.1891], ["N", 0.1667, 0.8333, 0.1891], ["N", 0.0, 0.0, 0.1891], ["N", 0.1667, 0.3333, 0.1891], ["N", 0.3333, 0.6667, 0.1891], ["N", 0.3333, 0.1667, 0.1891], ["N", 0.5, 0.5, 0.1891], ["N", 0.6667, 0.8333, 0.1891], ["N", 0.5, 0.0, 0.1891], ["N", 0.6667, 0.3333, 0.1891], ["N", 0.8333, 0.6667, 0.1891], ["N", 0.8333, 0.1667, 0.1891], ["Ga", 0.0, 0.5, 0.233], ["Ga", 0.1667, 0.8333, 0.233], ["Ga", 0.0, 0.0, 0.233], ["Ga", 0.1667, 0.3333, 0.233], ["Ga", 0.3333, 0.6667, 0.233], ["Ga", 0.3333, 0.1667, 0.233], ["Ga", 0.5, 0.5, 0.233], ["Ga", 0.6667, 0.8333, 0.233], ["Ga", 0.5, 0.0, 0.233], ["Ga", 0.6667, 0.3333, 0.233], ["Ga", 0.8333, 0.6667, 0.233], ["Ga", 0.8333, 0.1667, 0.233], ["N", 0.1667, 0.6667, 0.2473], ["N", 0.3333, 1.0, 0.2473], ["N", 0.1667, 0.1667, 0.2473], ["N", 0.3333, 0.5, 0.2473], ["N", 0.5, 0.8333, 0.2473], ["N", 0.5, 0.3333, 0.2473], ["N", 0.6667, 0.6667, 0.2473], ["N", 0.8333, 1.0, 0.2473], ["N", 0.6667, 0.1667, 0.2473], ["N", 0.8333, 0.5, 0.2473], ["N", 0.0, 0.8333, 0.2473], ["N", 1.0, 0.3333, 0.2473], ["H", 0.3333, 1.0, 0.2702], ["H", 0.1667, 0.1667, 0.2702], ["H", 0.3333, 0.5, 0.2702], ["H", 0.5, 0.8333, 0.2702], ["H", 0.6667, 0.6667, 0.2702], ["H", 0.6667, 0.1667, 0.2702], ["H", 0.8333, 0.5, 0.2702], ["H", 0.0, 0.8333, 0.2702], ["H", 1.0, 0.3333, 0.2702], ["O", 0.8902, 0.4614, 0.8997], ["N", 0.5153, 0.2889, 0.8902], ["Zr", 0.9815, 0.6519, 0.927], ["Nb", 0.9888, 0.1718, 0.6937], ["O", 0.7055, 0.035, 0.7792], ["N", 0.3963, 0.8684, 0.798], ["Zr", 0.1106, 0.2836, 0.8203], ["Zr", 0.9355, 0.6861, 0.7532], ["Zr", 0.975, 0.9426, 0.8768], ["Nb", 0.0213, 0.8626, 0.6888], ["Nb", 0.3286, 0.8283, 0.893], ["O", 0.0198, 0.8336, 0.9062], ["Zr", 0.6733, 0.8616, 0.753], ["O", 0.0516, 0.1016, 0.7896], ["O", 0.6938, 0.152, 0.9066], ["N", 0.1711, 0.322, 0.9577], ["N", 0.6734, 0.3158, 0.9553], ["N", 0.1432, 0.1151, 0.9032], ["O", 0.3367, 0.6546, 0.9599], ["O", 0.9857, 0.5021, 0.9579], ["O", 0.9805, 0.2838, 0.9043], ["Zr", 0.0912, 0.472, 0.8812], ["O", 0.2843, 0.295, 0.8487], ["O", 0.4928, 0.6825, 0.8422], ["Nb", 0.3473, 0.865, 0.6963], ["Nb", 0.9453, 0.9095, 0.8066], ["Nb", 0.3493, 0.6945, 0.8156], ["O", 0.277, 0.3285, 0.7847], ["O", 0.4971, 0.841, 0.9052], ["N", 0.8277, 0.1362, 0.6699], ["O", 0.5097, 0.5801, 0.9076], ["N", 0.0088, 0.02, 0.6725], ["O", 0.5086, 0.5025, 0.9621], ["Zr", 0.5659, 0.0631, 0.8087], ["Zr", 0.3394, 0.503, 0.9402], ["Zr", 0.1496, 0.5412, 0.7041], ["O", 0.6459, 0.8066, 0.6665], ["O", 0.3937, 0.0368, 0.7174], ["N", 0.3263, 0.9979, 0.9026], ["Zr", 0.8343, 0.4536, 0.7001], ["O", 0.8286, 0.0876, 0.7273], ["Nb", 0.6726, 0.9656, 0.6892], ["N", 0.7488, 0.5587, 0.7294], ["N", 0.1602, 0.6657, 0.9037], ["O", 0.2805, 0.477, 0.7252], ["O", 0.6882, 0.2794, 0.7283], ["O", 0.4911, 0.5074, 0.6728], ["N", 0.8561, 0.6879, 0.6739], ["Zr", 0.6666, 0.9741, 0.9311], ["O", 0.2849, 0.0425, 0.7814], ["O", 0.3035, 0.6778, 0.6718], ["O", 0.8161, 0.4657, 0.8389], ["Zr", 0.65, 0.6738, 0.8174], ["N", 0.8641, 0.4971, 0.7771], ["N", 0.5222, 0.9811, 0.6703], ["O", 0.9761, 0.3224, 0.7883], ["O", 0.0427, 0.8819, 0.7301], ["O", 0.7715, 0.851, 0.7145], ["Zr", 0.843, 0.3171, 0.9366], ["O", 0.1371, 0.8183, 0.9569], ["Zr", 0.402, 0.5242, 0.7639], ["N", 0.8502, 0.1451, 0.9558], ["N", 0.9721, 0.3415, 0.8449], ["N", 0.6535, 0.3379, 0.6733], ["Zr", 0.2234, 0.1569, 0.7611], ["Zr", 0.7028, 0.4524, 0.8757], ["Nb", 0.9532, 0.4745, 0.8121], ["O", 0.2728, 0.7296, 0.7257], ["O", 0.1458, 0.1873, 0.7218], ["O", 0.5666, 0.5023, 0.7873], ["O", 0.6791, 0.819, 0.9568], ["Zr", 0.3285, 0.1476, 0.8684], ["Zr", 0.3161, 0.3537, 0.6966], ["O", 0.5508, 0.6518, 0.7344], ["O", 0.7765, 0.6134, 0.9045], ["O", 0.8363, 0.9957, 0.8992], ["O", 0.5512, 0.9037, 0.7235], ["Zr", 0.646, 0.4036, 0.7627], ["N", 0.0331, 0.0186, 0.9581], ["N", 0.1418, 0.337, 0.6735], ["O", 0.1352, 0.9704, 0.846], ["O", 0.412, 0.085, 0.8346], ["O", 0.6738, 0.0706, 0.8438], ["N", 0.4459, 0.3157, 0.7312], ["O", 0.5319, 0.0069, 0.9565], ["O", 0.962, 0.3562, 0.7202], ["Zr", 0.669, 0.6525, 0.6985], ["O", 0.6531, 0.2397, 0.7848], ["O", 0.9962, 0.5002, 0.6699], ["N", 0.8342, 0.8152, 0.8411], ["O", 0.12, 0.6452, 0.8174], ["O", 0.0405, 0.8142, 0.793], ["Nb", 0.1795, 0.9977, 0.9349], ["O", 0.2491, 0.4512, 0.8992], ["Zr", 0.4041, 0.4954, 0.867], ["Zr", 0.2366, 0.9018, 0.8149], ["Nb", 0.0379, 0.1675, 0.9347], ["O", 0.8393, 0.6589, 0.9603], ["O", 0.0142, 0.616, 0.7221], ["Zr", 0.8422, 0.1534, 0.8683], ["O", 0.3583, 0.2058, 0.6731], ["O", 0.9779, 0.1037, 0.845], ["O", 0.5232, 0.7195, 0.7882], ["O", 0.5945, 0.5201, 0.85], ["O", 0.3166, 0.8053, 0.8515], ["O", 0.2387, 0.5061, 0.8449], ["N", 0.3411, 0.1342, 0.9567], ["Nb", 0.5046, 0.2213, 0.7022], ["Zr", 0.6719, 0.6454, 0.9381], ["N", 0.7988, 0.801, 0.7803], ["Zr", 0.8214, 0.2305, 0.7563], ["Zr", 0.5122, 0.1706, 0.9293], ["N", 0.1878, 0.8596, 0.6736], ["O", 0.2615, 0.5567, 0.7861]]}, "structure_after_r2scan": {"lattice_angstrom": [[9.567, 5.524, 0.0], [-9.567, 5.524, 0.0], [0.0, 0.0, 44.591]], "sites_fractional": [["Ga", 0.9982, 0.5027, 0.6289], ["Ga", 0.1709, 0.8376, 0.63], ["Ga", 0.9989, 0.0012, 0.629], ["Ga", 0.1603, 0.3337, 0.6292], ["Ga", 0.3297, 0.6705, 0.631], ["Ga", 0.3342, 0.1727, 0.6301], ["Ga", 0.4981, 0.5029, 0.6297], ["Ga", 0.6637, 0.8318, 0.6252], ["Ga", 0.5036, 0.0025, 0.6285], ["Ga", 0.664, 0.3363, 0.6309], ["Ga", 0.8352, 0.6691, 0.6309], ["Ga", 0.8313, 0.1668, 0.628], ["N", 0.1653, 0.6695, 0.6148], ["N", 0.3365, 0.0066, 0.6156], ["N", 0.1669, 0.1693, 0.6152], ["N", 0.3303, 0.5027, 0.6163], ["N", 0.4952, 0.8317, 0.6138], ["N", 0.4985, 0.3376, 0.6151], ["N", 0.6666, 0.6646, 0.6148], ["N", 0.8329, 0.9994, 0.6135], ["N", 0.6668, 0.1714, 0.6146], ["N", 0.8311, 0.5018, 0.6153], ["N", 0.0022, 0.8355, 0.6153], ["N", 0.997, 0.3354, 0.6143], ["Ga", 0.1667, 0.6672, 0.5713], ["Ga", 0.3337, 0.0011, 0.5715], ["Ga", 0.1671, 0.167, 0.5713], ["Ga", 0.333, 0.5008, 0.5717], ["Ga", 0.4983, 0.8327, 0.5706], ["Ga", 0.5001, 0.3339, 0.5714], ["Ga", 0.6671, 0.6654, 0.571], ["Ga", 0.834, 0.0004, 0.5703], ["Ga", 0.6668, 0.1678, 0.5711], ["Ga", 0.8328, 0.5001, 0.5716], ["Ga", 0.0002, 0.8332, 0.5715], ["Ga", 0.9997, 0.3338, 0.5708], ["N", 0.0, 0.5, 0.5566], ["N", 0.1667, 0.8333, 0.5566], ["N", 0.0, 0.0, 0.5566], ["N", 0.1667, 0.3333, 0.5566], ["N", 0.3333, 0.6667, 0.5566], ["N", 0.3333, 0.1667, 0.5566], ["N", 0.5, 0.5, 0.5566], ["N", 0.6667, 0.8333, 0.5566], ["N", 0.5, 0.0, 0.5566], ["N", 0.6667, 0.3333, 0.5566], ["N", 0.8333, 0.6667, 0.5566], ["N", 0.8333, 0.1667, 0.5566], ["Ga", 0.0, 0.5, 0.5127], ["Ga", 0.1667, 0.8333, 0.5127], ["Ga", 0.0, 0.0, 0.5127], ["Ga", 0.1667, 0.3333, 0.5127], ["Ga", 0.3333, 0.6667, 0.5127], ["Ga", 0.3333, 0.1667, 0.5127], ["Ga", 0.5, 0.5, 0.5127], ["Ga", 0.6667, 0.8333, 0.5127], ["Ga", 0.5, 0.0, 0.5127], ["Ga", 0.6667, 0.3333, 0.5127], ["Ga", 0.8333, 0.6667, 0.5127], ["Ga", 0.8333, 0.1667, 0.5127], ["N", 0.1667, 0.6667, 0.4984], ["N", 0.3333, 1.0, 0.4984], ["N", 0.1667, 0.1667, 0.4984], ["N", 0.3333, 0.5, 0.4984], ["N", 0.5, 0.8333, 0.4984], ["N", 0.5, 0.3333, 0.4984], ["N", 0.6667, 0.6667, 0.4984], ["N", 0.8333, 1.0, 0.4984], ["N", 0.6667, 0.1667, 0.4984], ["N", 0.8333, 0.5, 0.4984], ["N", 0.0, 0.8333, 0.4984], ["N", 1.0, 0.3333, 0.4984], ["Ga", 0.1667, 0.6667, 0.4545], ["Ga", 0.3333, 1.0, 0.4545], ["Ga", 0.1667, 0.1667, 0.4545], ["Ga", 0.3333, 0.5, 0.4545], ["Ga", 0.5, 0.8333, 0.4545], ["Ga", 0.5, 0.3333, 0.4545], ["Ga", 0.6667, 0.6667, 0.4545], ["Ga", 0.8333, 1.0, 0.4545], ["Ga", 0.6667, 0.1667, 0.4545], ["Ga", 0.8333, 0.5, 0.4545], ["Ga", 0.0, 0.8333, 0.4545], ["Ga", 1.0, 0.3333, 0.4545], ["N", 0.0, 0.5, 0.4401], ["N", 0.1667, 0.8333, 0.4401], ["N", 0.0, 0.0, 0.4401], ["N", 0.1667, 0.3333, 0.4401], ["N", 0.3333, 0.6667, 0.4401], ["N", 0.3333, 0.1667, 0.4401], ["N", 0.5, 0.5, 0.4401], ["N", 0.6667, 0.8333, 0.4401], ["N", 0.5, 0.0, 0.4401], ["N", 0.6667, 0.3333, 0.4401], ["N", 0.8333, 0.6667, 0.4401], ["N", 0.8333, 0.1667, 0.4401], ["Ga", 0.0, 0.5, 0.3962], ["Ga", 0.1667, 0.8333, 0.3962], ["Ga", 0.0, 0.0, 0.3962], ["Ga", 0.1667, 0.3333, 0.3962], ["Ga", 0.3333, 0.6667, 0.3962], ["Ga", 0.3333, 0.1667, 0.3962], ["Ga", 0.5, 0.5, 0.3962], ["Ga", 0.6667, 0.8333, 0.3962], ["Ga", 0.5, 0.0, 0.3962], ["Ga", 0.6667, 0.3333, 0.3962], ["Ga", 0.8333, 0.6667, 0.3962], ["Ga", 0.8333, 0.1667, 0.3962], ["N", 0.1667, 0.6667, 0.3819], ["N", 0.3333, 1.0, 0.3819], ["N", 0.1667, 0.1667, 0.3819], ["N", 0.3333, 0.5, 0.3819], ["N", 0.5, 0.8333, 0.3819], ["N", 0.5, 0.3333, 0.3819], ["N", 0.6667, 0.6667, 0.3819], ["N", 0.8333, 1.0, 0.3819], ["N", 0.6667, 0.1667, 0.3819], ["N", 0.8333, 0.5, 0.3819], ["N", 0.0, 0.8333, 0.3819], ["N", 1.0, 0.3333, 0.3819], ["H", 0.3333, 1.0, 0.359], ["H", 0.1667, 0.1667, 0.359], ["H", 0.3333, 0.5, 0.359], ["H", 0.5, 0.8333, 0.359], ["H", 0.6667, 0.6667, 0.359], ["H", 0.6667, 0.1667, 0.359], ["H", 0.8333, 0.5, 0.359], ["H", 0.0, 0.8333, 0.359], ["H", 1.0, 0.3333, 0.359], ["Ga", 0.9995, 0.4997, 0.9997], ["Ga", 0.1648, 0.8308, 0.999], ["Ga", 0.0029, 0.9997, 0.0002], ["Ga", 0.1657, 0.3293, 0.0005], ["Ga", 0.3337, 0.6672, 0.0009], ["Ga", 0.3343, 0.1643, 0.9988], ["Ga", 0.4999, 0.496, 0.0037], ["Ga", 0.6686, 0.8317, 0.0004], ["Ga", 0.5033, 0.0011, 0.9987], ["Ga", 0.6677, 0.3316, 0.9978], ["Ga", 0.8364, 0.6651, 0.0019], ["Ga", 0.8346, 0.1621, 0.9986], ["N", 0.1657, 0.666, 0.0139], ["N", 0.334, 0.9955, 0.0134], ["N", 0.17, 0.1658, 0.015], ["N", 0.3324, 0.4984, 0.0151], ["N", 0.5028, 0.834, 0.0138], ["N", 0.5011, 0.3291, 0.0144], ["N", 0.6683, 0.6662, 0.0149], ["N", 0.8345, 0.997, 0.0143], ["N", 0.6694, 0.1656, 0.0139], ["N", 0.8325, 0.497, 0.0147], ["N", 0.0015, 0.8331, 0.0149], ["N", 0.9995, 0.3324, 0.0139], ["Ga", 0.166, 0.6667, 0.058], ["Ga", 0.3336, 0.9992, 0.0575], ["Ga", 0.1676, 0.1667, 0.0582], ["Ga", 0.3324, 0.4994, 0.0586], ["Ga", 0.5007, 0.8343, 0.0579], ["Ga", 0.5003, 0.3315, 0.0581], ["Ga", 0.6674, 0.6674, 0.0587], ["Ga", 0.8338, 0.0002, 0.0581], ["Ga", 0.6672, 0.1667, 0.0575], ["Ga", 0.8327, 0.4987, 0.0581], ["Ga", 0.0007, 0.8338, 0.0583], ["Ga", 0.9995, 0.3331, 0.0578], ["N", 0.0, 0.5, 0.0726], ["N", 0.1667, 0.8333, 0.0726], ["N", 0.0, 0.0, 0.0726], ["N", 0.1667, 0.3333, 0.0726], ["N", 0.3333, 0.6667, 0.0726], ["N", 0.3333, 0.1667, 0.0726], ["N", 0.5, 0.5, 0.0726], ["N", 0.6667, 0.8333, 0.0726], ["N", 0.5, 0.0, 0.0726], ["N", 0.6667, 0.3333, 0.0726], ["N", 0.8333, 0.6667, 0.0726], ["N", 0.8333, 0.1667, 0.0726], ["Ga", 0.0, 0.5, 0.1165], ["Ga", 0.1667, 0.8333, 0.1165], ["Ga", 0.0, 0.0, 0.1165], ["Ga", 0.1667, 0.3333, 0.1165], ["Ga", 0.3333, 0.6667, 0.1165], ["Ga", 0.3333, 0.1667, 0.1165], ["Ga", 0.5, 0.5, 0.1165], ["Ga", 0.6667, 0.8333, 0.1165], ["Ga", 0.5, 0.0, 0.1165], ["Ga", 0.6667, 0.3333, 0.1165], ["Ga", 0.8333, 0.6667, 0.1165], ["Ga", 0.8333, 0.1667, 0.1165], ["N", 0.1667, 0.6667, 0.1308], ["N", 0.3333, 1.0, 0.1308], ["N", 0.1667, 0.1667, 0.1308], ["N", 0.3333, 0.5, 0.1308], ["N", 0.5, 0.8333, 0.1308], ["N", 0.5, 0.3333, 0.1308], ["N", 0.6667, 0.6667, 0.1308], ["N", 0.8333, 1.0, 0.1308], ["N", 0.6667, 0.1667, 0.1308], ["N", 0.8333, 0.5, 0.1308], ["N", 0.0, 0.8333, 0.1308], ["N", 1.0, 0.3333, 0.1308], ["Ga", 0.1667, 0.6667, 0.1747], ["Ga", 0.3333, 1.0, 0.1747], ["Ga", 0.1667, 0.1667, 0.1747], ["Ga", 0.3333, 0.5, 0.1747], ["Ga", 0.5, 0.8333, 0.1747], ["Ga", 0.5, 0.3333, 0.1747], ["Ga", 0.6667, 0.6667, 0.1747], ["Ga", 0.8333, 1.0, 0.1747], ["Ga", 0.6667, 0.1667, 0.1747], ["Ga", 0.8333, 0.5, 0.1747], ["Ga", 0.0, 0.8333, 0.1747], ["Ga", 1.0, 0.3333, 0.1747], ["N", 0.0, 0.5, 0.1891], ["N", 0.1667, 0.8333, 0.1891], ["N", 0.0, 0.0, 0.1891], ["N", 0.1667, 0.3333, 0.1891], ["N", 0.3333, 0.6667, 0.1891], ["N", 0.3333, 0.1667, 0.1891], ["N", 0.5, 0.5, 0.1891], ["N", 0.6667, 0.8333, 0.1891], ["N", 0.5, 0.0, 0.1891], ["N", 0.6667, 0.3333, 0.1891], ["N", 0.8333, 0.6667, 0.1891], ["N", 0.8333, 0.1667, 0.1891], ["Ga", 0.0, 0.5, 0.233], ["Ga", 0.1667, 0.8333, 0.233], ["Ga", 0.0, 0.0, 0.233], ["Ga", 0.1667, 0.3333, 0.233], ["Ga", 0.3333, 0.6667, 0.233], ["Ga", 0.3333, 0.1667, 0.233], ["Ga", 0.5, 0.5, 0.233], ["Ga", 0.6667, 0.8333, 0.233], ["Ga", 0.5, 0.0, 0.233], ["Ga", 0.6667, 0.3333, 0.233], ["Ga", 0.8333, 0.6667, 0.233], ["Ga", 0.8333, 0.1667, 0.233], ["N", 0.1667, 0.6667, 0.2473], ["N", 0.3333, 1.0, 0.2473], ["N", 0.1667, 0.1667, 0.2473], ["N", 0.3333, 0.5, 0.2473], ["N", 0.5, 0.8333, 0.2473], ["N", 0.5, 0.3333, 0.2473], ["N", 0.6667, 0.6667, 0.2473], ["N", 0.8333, 1.0, 0.2473], ["N", 0.6667, 0.1667, 0.2473], ["N", 0.8333, 0.5, 0.2473], ["N", 0.0, 0.8333, 0.2473], ["N", 1.0, 0.3333, 0.2473], ["H", 0.3333, 1.0, 0.2702], ["H", 0.1667, 0.1667, 0.2702], ["H", 0.3333, 0.5, 0.2702], ["H", 0.5, 0.8333, 0.2702], ["H", 0.6667, 0.6667, 0.2702], ["H", 0.6667, 0.1667, 0.2702], ["H", 0.8333, 0.5, 0.2702], ["H", 0.0, 0.8333, 0.2702], ["H", 1.0, 0.3333, 0.2702], ["O", 0.8805, 0.4643, 0.8998], ["N", 0.5069, 0.2922, 0.8904], ["Zr", 0.9734, 0.6558, 0.9269], ["Nb", 0.9936, 0.1524, 0.6923], ["O", 0.6938, 0.0442, 0.778], ["N", 0.3866, 0.8728, 0.7978], ["Zr", 0.1019, 0.2898, 0.82], ["Zr", 0.9236, 0.7038, 0.7543], ["Zr", 0.9644, 0.9447, 0.8773], ["Nb", 0.0231, 0.8445, 0.6909], ["Nb", 0.321, 0.8323, 0.8931], ["O", 0.0115, 0.8377, 0.9065], ["Zr", 0.6562, 0.8668, 0.7544], ["O", 0.0451, 0.1097, 0.7898], ["O", 0.6863, 0.1549, 0.9065], ["N", 0.1662, 0.3252, 0.9575], ["N", 0.6675, 0.318, 0.9554], ["N", 0.1351, 0.1193, 0.9036], ["O", 0.3323, 0.6575, 0.9601], ["O", 0.9795, 0.5034, 0.9579], ["O", 0.9734, 0.2873, 0.9038], ["Zr", 0.0808, 0.4762, 0.8807], ["O", 0.2746, 0.296, 0.8487], ["O", 0.4791, 0.6833, 0.8421], ["Nb", 0.3553, 0.874, 0.6972], ["Nb", 0.9339, 0.9188, 0.8077], ["Nb", 0.3379, 0.6997, 0.8152], ["O", 0.2684, 0.3345, 0.7844], ["O", 0.4885, 0.8429, 0.9056], ["N", 0.829, 0.1362, 0.6698], ["O", 0.5019, 0.5793, 0.9073], ["N", 0.006, 0.003, 0.6723], ["O", 0.5021, 0.5057, 0.9619], ["Zr", 0.5573, 0.0718, 0.808], ["Zr", 0.3329, 0.5066, 0.9397], ["Zr", 0.1433, 0.5538, 0.7052], ["O", 0.6467, 0.8152, 0.6666], ["O", 0.3805, 0.0418, 0.7163], ["N", 0.3187, 0.0019, 0.9029], ["Zr", 0.8292, 0.473, 0.6999], ["O", 0.8389, 0.1136, 0.7263], ["Nb", 0.6774, 0.9771, 0.6899], ["N", 0.7393, 0.5733, 0.7301], ["N", 0.1502, 0.6695, 0.9032], ["O", 0.2667, 0.4786, 0.7245], ["O", 0.6793, 0.2924, 0.7285], ["O", 0.4877, 0.5152, 0.6726], ["N", 0.8461, 0.6827, 0.6742], ["Zr", 0.6596, 0.9769, 0.9309], ["O", 0.2792, 0.0483, 0.7822], ["O", 0.3031, 0.682, 0.6724], ["O", 0.8128, 0.4817, 0.8388], ["Zr", 0.6392, 0.6788, 0.818], ["N", 0.8581, 0.5125, 0.7768], ["N", 0.522, 0.9867, 0.6704], ["O", 0.967, 0.3327, 0.7882], ["O", 0.0369, 0.9003, 0.7312], ["O", 0.7587, 0.8656, 0.7156], ["Zr", 0.8372, 0.3208, 0.9363], ["O", 0.1304, 0.8223, 0.9572], ["Zr", 0.3912, 0.5293, 0.7635], ["N", 0.8445, 0.1493, 0.9556], ["N", 0.9569, 0.345, 0.8446], ["N", 0.6509, 0.3421, 0.6731], ["Zr", 0.2152, 0.1597, 0.7617], ["Zr", 0.6947, 0.4579, 0.8756], ["Nb", 0.9441, 0.484, 0.8116], ["O", 0.2707, 0.736, 0.7265], ["O", 0.1427, 0.1928, 0.7222], ["O", 0.557, 0.5107, 0.7869], ["O", 0.6723, 0.8226, 0.9569], ["Zr", 0.3202, 0.15, 0.8685], ["Zr", 0.3146, 0.3623, 0.6964], ["O", 0.5364, 0.6594, 0.7334], ["O", 0.7705, 0.6191, 0.9042], ["O", 0.8268, 0.9983, 0.8993], ["O", 0.5477, 0.9221, 0.724], ["Zr", 0.6357, 0.4122, 0.7625], ["N", 0.0256, 0.0211, 0.9581], ["N", 0.1354, 0.3202, 0.6721], ["O", 0.1255, 0.9733, 0.8468], ["O", 0.403, 0.0871, 0.8351], ["O", 0.6634, 0.0722, 0.8429], ["N", 0.4392, 0.3232, 0.731], ["O", 0.5264, 0.009, 0.9568], ["O", 0.953, 0.3987, 0.7238], ["Zr", 0.6611, 0.6657, 0.6984], ["O", 0.6483, 0.2535, 0.7855], ["O", 0.9949, 0.508, 0.6703], ["N", 0.8225, 0.8196, 0.8418], ["O", 0.1146, 0.6547, 0.8174], ["O", 0.0296, 0.8227, 0.7941], ["Nb", 0.1728, 0.0013, 0.9352], ["O", 0.2413, 0.4601, 0.899], ["Zr", 0.3922, 0.4959, 0.8665], ["Zr", 0.2252, 0.9049, 0.8155], ["Nb", 0.032, 0.171, 0.9347], ["O", 0.83, 0.6601, 0.9603], ["O", 0.0097, 0.6595, 0.7184], ["Zr", 0.8308, 0.1569, 0.8678], ["O", 0.356, 0.2137, 0.6726], ["O", 0.9673, 0.1073, 0.8446], ["O", 0.5138, 0.7254, 0.788], ["O", 0.585, 0.524, 0.8501], ["O", 0.3089, 0.8091, 0.8518], ["O", 0.2252, 0.5021, 0.8439], ["N", 0.3345, 0.1375, 0.9567], ["Nb", 0.5006, 0.2276, 0.7021], ["Zr", 0.6644, 0.6491, 0.9375], ["N", 0.7901, 0.812, 0.7807], ["Zr", 0.8174, 0.2463, 0.7554], ["Zr", 0.5059, 0.1758, 0.9293], ["N", 0.1898, 0.8608, 0.6732], ["O", 0.2515, 0.5631, 0.7852]]}, "definitions": "The barrier for holes is the channel's valence edge less the insulator's, and that for electrons is the insulator's conduction edge less the channel's. By our own rule, the glass's valence edge passes over one filled level for every 20 anions, which in oxides usually puts it 0.2 to 0.7 eV under the highest, and with nitrogen can put it further. Its conduction edge passes over up to as many empty levels that are spread over fewer than ten atoms.", "run_times": ["r²SCAN and HSE06 on the channel's crystal (4 atoms): 11 s on 16 vCPUs (Intel Xeon).", "melt, quench and vibrations of the glass with PET-MAD, 6 runs (106 atoms): 2,060 to 2,138 s each on 4 vCPUs (AMD EPYC).", "r²SCAN relaxation of the glass in the DFT code, 6 runs (106 atoms): 208 to 1,317 s each on 16 vCPUs (AMD EPYC, Intel Xeon).", "levels of the glass in the DFT code, once with HSE06 and twice with dielectric-dependent PBE0, 6 runs (106 atoms): 224 to 548 s each on 16 vCPUs (AMD EPYC, Intel Xeon).", "melt and quench of the insulator on the channel with PET-MAD, 10 runs (282 atoms): 804 to 4,902 s each on 16 vCPUs (AMD EPYC, Intel Xeon).", "r²SCAN relaxation of the stack in the DFT code, 10 runs (372 atoms): 302 to 937 s each on 16 vCPUs (AMD EPYC, Intel Xeon)."]}